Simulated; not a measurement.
{"formula": "Mg2Pt", "space_group": "I4/mcm", "property": "Seebeck coefficient against doping and temperature", "of": {"carriers": "electrons"}, "method": {"name": "Boltzmann equation at a constant relaxation time, on r²SCAN's bands with spin–orbit coupling", "program": "The DFT code and BoltzTraP2 26.3.1", "known_error": "In our tests on six undoped semimetals at 300 K, it had the wrong sign in four, and missed the measured coefficients by 9 to 177 μV/K. In later tests with the DFT code on ScAs and WSi₂, whose bands overlap by over 1 eV, it had the right signs, and missed their small coefficients by up to 7 μV/K. Our only test on a doped crystal whose bands overlap by over 0.1 eV in r²SCAN was Cu₃SbSe₄, which is really a semiconductor, and there it missed measured coefficients by up to 340 μV/K."}, "notes": ["BoltzTraP2 interpolated the bands from 769 k-points that symmetry leaves distinct, and misses further points near the edges by about 21 meV.", "Each mass is that of one parabolic band with as many electrons and the same conductivity or Seebeck coefficient. Those are of the electrons alone, and count the undoped crystal's own among them.", "The values without an axis are for grains of all orientations side by side.", "While one sign of carrier conducts, the coefficient depends on how the relaxation time changes with energy, and not on its length. The second set of values has scattering in proportion to the density of states, which in doped crystals missed measurements by more, nearly always falling short, and sometimes had the wrong sign. Among undoped semimetals it had the measured sign in CoSi, NbP, NbAs, TaAs and ScAs, but on r²SCAN's bands not in Fe₂VAl.", "Doping only moves the Fermi level in the static crystal's bands, which is crude at 10²¹ per cm³. Phonon drag and polarons are left out, and whether the crystal can be so doped or so heated isn't calculated."], "caution": "Some of these results are doubtful; see the notes after them.", "values": {"seebeck_coefficient_microvolt_per_K": null}, "structure": {"cell": {"a": 6.314, "c": 5.643}, "sites": [["Mg", "8h", 0.1829, 0.6829, 0], ["Pt", "4a", 0, 0, 0.25]], "relaxed_in": "r²SCAN", "starting_structure": "a calculated one from the Materials Project"}, "ground_state": {"method": "r²SCAN", "program": "dft", "energy_above_hull_meV_per_atom": 0, "magnetic_order": "none"}, "notes_on_the_results": {"notes": ["The interpolation misses further points near the edges by about 21 meV, which is more than our check allows. So the figures are only a guide, and aren't counted as this crystal's values.", "The undoped crystal's own electrons and holes change the coefficient by 10 μV/K or more up to 10²¹ per cm³ at 300 K, up to 10²¹ at 600 K and up to 10²¹ at 900 K, and the second set's often at heavier doping and lower temperature too. Those values hang on the overlap, and on giving electrons and holes the same relaxation time.", "The bands have an overlap of 0.70 eV, against an overlap of 0.69 eV without spin–orbit coupling. A narrow gap or an overlap can change much with the method, and these results with it.", "Within 0.3 eV of their bottom, the conduction bands have minima at the zone-boundary point k = (1, 0, 0) (one valley) and at a point near k = (0.4, 0, 0.52) (8 valleys, 0.21 eV higher). Here k is in the reciprocal axes of the conventional cell. Valleys with a barrier of under 15 meV between them count as one.", "If the real crystal has a gap, even HSE06 may leave it too narrow or closed, since the structure was relaxed without one, which can move the bonds that set it.", "The undoped values hang on the overlap, and the coefficient above all on the assumption that electrons and holes have the same relaxation time.", "The highest power factor is sought among the dopings of 10¹⁷ to 10²¹ per cm³ that give the coefficient the carriers' own sign, and leave the Fermi level within 0.5 eV of the overlap. At 300, 600 and 900 K it is still rising at one of those limits. At 300, 600 and 900 K its coefficient is under 100 μV/K in size, so the carriers' own conduction of heat would leave a poor thermoelectric."]}, "run_times": {"this_property": ["r²SCAN+SOC single point with band energies, 4 runs (6 atoms, 8×8×8 k-mesh): from 12 s (bands at 40 k-points) to 25 s (bands at 271 k-points) on 16 vCPUs (AMD EPYC), summing to 79 s.", "BoltzTraP2, band interpolation and Boltzmann transport (6 atoms, 7 bands, 769 irreducible k-points): 32 s on 4 vCPUs (Intel Xeon).", "BoltzTraP2, band interpolation and search for valleys (6 atoms, 7 bands, 769 irreducible k-points): 23 s on 4 vCPUs (Intel Xeon).", "Together these used 25 vCPU-minutes."]}}